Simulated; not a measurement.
{"formula": "Na4LiPa3Se8", "space_group": "R-3m", "property": "orbital make-up of the electronic states", "method": {"name": "r²SCAN+rVV10, with Löwdin's projections of the states", "program": "our DFT code", "known_error": "In our tests on 61 crystals, our DFT code and VASP agreed within 0.05 eV on a centre and 1 point on a share nine times in ten, but another choice of orbitals often changes a share by 10 to 60% of itself, and typically moves a centre by 0.1 eV, or by 0.3 for an early metal's d and 0.7 for a metal's p."}, "notes": ["Our DFT code projects the states on free atoms' orbitals, made orthogonal by Löwdin's method, and our own script averages over energy, so counts and shares are approximate.", "A shell's centre is the mean energy of the middle 80% of its filled states, over all its element's atoms, and its marks are the means around their 10% and 90% points. Its count includes its share of the bonds, so a formally empty shell has one too.", "Energies are from the Fermi level, and states are counted down to −12 eV, or −17 for Pa 6d and Se 4p. A shell may have gaps between its marks, so its centre is a mean and needn't be a level. Weight in a distant band can pull a mark far out, and the centre too.", "In reality the 5f states of Pa are much changed by spin–orbit coupling and by correlation, which are left out, so their figures are only a rough guide.", "Densities of states are of both spins, and are converged to about 5%, except beside narrow peaks and in dips. Those at the Fermi level are averaged over about 0.1 eV, so beside a steep edge they take in its tail.", "The rest of the states lies in shells that aren't named, such as most elements' outer s, or in no orbital, as between the atoms. Most metals' empty p shells aren't projected on, so their neighbours' counts and shares take in part of that weight.", "The d shell of Pa is wide enough to take in part of the neighbours' states, so its weight in the filled states and at the Fermi level can be too high.", "These states are calculated without spin–orbit coupling, which would split Se 4p.", "The remaining notes are on the crystal's structure and ground state.", "Few compounds of Pa have been made, so a missing competing phase is likelier than usual.", "A partly filled 5f shell has several states in r²SCAN, and a calculation can end in one that is up to 0.1 eV per atom above the lowest, with another gap and another ranking of the magnetic orders.", "r²SCAN puts the filled 5f levels of protactinium too high and the empty ones too low, which can close a gap, and then makes its magnetic order unreliable.", "r²SCAN+rVV10 can give a metal moments that are too large, or that the real one lacks, and can choose the wrong order."], "caution": "The crystal's structure or ground state is in some doubt; see the notes after the results.", "values": {"filled_shells": {"Pa 6d": {"electrons_per_atom": 2.4, "centre_eV": null, "lower_mark_eV": null, "upper_mark_eV": -2.2}, "Pa 5f": {"electrons_per_atom": 1.8, "centre_eV": -1.12, "lower_mark_eV": -3.4, "upper_mark_eV": -0.1}, "Se 4p": {"electrons_per_atom": 4.7, "centre_eV": -3.48, "lower_mark_eV": -4.8, "upper_mark_eV": -2.4}}, "states_at_the_fermi_level_per_eV_per_atom": 0.42, "mean_states_per_eV_per_atom_in_ranges_from_the_fermi_level": {"−1.5 to 0 eV": 0.17, "−0.3 to 0 eV": 0.83, "0 to 0.3 eV": 0.31, "0 to 1.5 eV": 1.16}, "shares_at_the_fermi_level_percent": {"Pa 5f": 64, "Pa 6d": 27, "Se 4p": 6, "the rest": 3}, "states_at_the_fermi_level_per_eV_per_atom_of_its_element": {"Pa 6d": 0.6, "Pa 5f": 1.41, "Se 4p": 0.05}}, "structure": {"cell": {"a": 8.243, "c": 20.703}, "sites": [["Na", "3a", 0, 0, 0], ["Na", "9e", 0.5, 0, 0], ["Li", "3b", 0, 0, 0.5], ["Pa", "9d", 0.5, 0, 0.5], ["Se", "6c", 0, 0, 0.2469], ["Se", "18h", 0.166, 0.834, 0.0889]], "relaxed_in": "r²SCAN+rVV10", "starting_structure": "a calculated one from the Alexandria database"}, "ground_state": {"method": "r²SCAN+rVV10", "program": "our DFT code", "energy_above_hull_meV_per_atom": 34, "magnetic_order": "ferromagnetic", "kind_of_order_is_decided_in_this_method": false}, "notes_on_the_results": {"notes": ["Part of Pa 6d lies far down, among the s bands, which pull its lower mark down to −13.5 eV, and can pull its centre too, which comes out at −4.99 eV, so neither is given as a value.", "Within 1.5 eV of the Fermi level the density of states, per eV and atom and averaged over about 0.1 eV, is highest (2.85) at +1.40 eV. Unaveraged, it is under 0.002, as in a gap or a very light band, from about −2.03 to −0.33 eV.", "The remaining notes are on the crystal's structure and ground state.", "The ground state's moments on protactinium are the spins alone, without the orbital moments that spin–orbit coupling brings. The real moments on protactinium, and their order, may be quite different, or they may vanish.", "The magnetic order is undecided, since the lowest states are too close to rank with confidence.", "Spin–orbit coupling takes the ground state's density of states at the Fermi level from 0.42 to 0.50 per eV per atom."]}, "run_times": {"this_property": ["Our DFT code, r²SCAN+rVV10 single point with density of states (16 atoms, 6×6×6 k-mesh, 10×10×10 k-mesh for the density of states, spin-polarised): 2.6 min on 16 vCPUs (Intel Xeon)."]}}